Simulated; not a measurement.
{"formula": "CaF2", "space_group": "Fm-3m", "property": "band gap", "method": {"name": "HSE06, without phonons or spin–orbit coupling, but for the values that name the coupling", "program": "dft"}, "caution": "The crystal's structure or ground state is in some doubt; see the notes after the results.", "structure": {"cell": {"a": 5.439}, "sites": [["Ca", "4a", 0, 0, 0], ["F", "8c", 0.25, 0.25, 0.25]], "relaxed_in": "r²SCAN", "starting_structure": "a calculated one from the Open Quantum Materials Database"}, "values": {"band_gap_eV": 9.45, "gap_type": "indirect", "valence_top_at": "X", "conduction_bottom_at": "Γ", "least_direct_gap_eV": 9.72, "least_direct_gap_at": "Γ", "band_gap_with_spin_orbit_eV": 9.45}, "measured": ["The measured band gap is 12.1 eV, at an unstated temperature, taken here to be of the form with space group Fm-3m (quoted by Osanloo et al., Nature Communications, 2021).", "Another published value of the band gap is 11.8 ± 0.1 eV, at 298 K, by two-photon excitation, on a single crystal, taken here to be of the form with space group Fm-3m (quoted by Rodnyi, Physics of the Solid State, 2024).", "The measured least direct gap is 12.1 eV, at an unstated temperature, by ultraviolet reflectance (quoted by Cadelano and Cappellini, arXiv:1107.5962, 2011).", "The measured optical gap is 11.11 eV, the resonance of the exciton at Γ, at room temperature, by ultraviolet reflectance, on a single crystal, taken here to be of the form with space group Fm-3m (Letz et al., arXiv:cond-mat/0306510, 2003).", "A measured gap includes the effects of vibrations and of spin–orbit coupling, which usually narrow it, and an optical one is lower again by the exciton's binding. Where the gap is indirect, a value that isn't said to be direct or indirect may be the lowest direct gap.", "A measured optical gap includes the effect of vibrations, which usually narrow it, by as much as 1 eV in the widest gaps. The exciton's binding lowers it too, and only some calculations include that. It can lie above a calculated one where the gap is indirect or forbidden, or where it is read from a Tauc plot, which depends on the kind of transition that is assumed.", "Measured: band gap 12.0 eV.", "Measured: band gap 12.2 eV (fluorite, low temperature).", "Measured: band gap 12.2 eV.", "Measured: smallest direct gap 12.1 eV (far-UV reflectance).", "Measured: smallest direct gap 11.7 eV (fluorite, single crystal, Γ15-Γ1 interband transition, above exciton peak, reflection spectra)."], "ground_state": {"method": "r²SCAN", "program": "dft", "energy_above_hull_meV_per_atom": 0, "band_gap_eV": 8.03, "magnetic_order": "none"}, "notes_on_the_results": {"notes": ["Spin–orbit coupling doesn't change the gap in r²SCAN on this structure, and so is taken not to change HSE06's.", "The remaining notes are on the crystal's structure and ground state.", "The crystal's relaxation began in space group Immm with 3 atoms in the primitive cell, and ended within 0.03 Å of the higher symmetry of space group Fm-3m.", "Only estimates put some other structures of this formula higher, so one may still be lower. They rest partly on a stored DFT result in the DFT code's r²SCAN+rVV10, shifted by a fit to the scale of the DFT code's r²SCAN, and partly on a structure that a learned potential relaxed, and DFT didn't."], "on_the_method": {"known_error": "In our tests on 19 halides to which it gave over 6 eV, HSE06 was 2 eV narrower than the measured gap on average."}}, "run_times": {"this_property": ["HSE06 single point with band energies (3 atoms, 5×5×5 k-mesh, bands at 5 k-points): 7 s on 16 vCPUs (AMD EPYC).", "r²SCAN+SOC single point with band energies (3 atoms, 6×6×6 k-mesh, with a search for the band edges over many further k-points): 6 s on 4 vCPUs (AMD EPYC).", "Together these used 2.3 vCPU-minutes.", "Of these, the runs added for a study of the band edges with spin–orbit coupling (methods run: r²SCAN+SOC) used 24 vCPU-seconds.", "A calculation may also rest on runs that weren't added for it."]}}